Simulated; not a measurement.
{"series": "W on Si's site in Si, at each charge, as a scatterer of heat", "what_changes": "the charge", "about": "These values are gathered from the members' own records, and the series may have further members that aren't given here. A pair of members is compared in the methods that have both. The methods disagree on it if two put it in opposite orders, each by more than any stated margin, and it's otherwise too close to tell if one is within that margin. Signs are counted likewise. A percentage is null where the mean size is within the margin. Agreement between methods doesn't show that they're right.", "quantities": [{"quantity": "the thermal resistivity that 1e20 defects per cm³ add at 300 K, in m K/kW", "methods_and_checks": ["Each value is from VASP's force constants in that method, our T-matrix for one defect, and phono3py's Boltzmann equation, with our own sum over the three lowest branches. HSE06 and PBEsol take part of their force constants from r²SCAN, so the three aren't independent. Scattering by free carriers is left out, and for dopants that give them the measured added resistivity is typically four times r²SCAN's. For other impurities r²SCAN's is typically off by a factor of 1.6, either way. Both missed our pass mark of 1.5. Defects nearly always lower the conductivity, so the tally of signs says little here."], "members": [{"member": "a charge of 0", "r²SCAN": 13.1, "HSE06": 12.9, "PBEsol": 15.4}, {"member": "a charge of −1", "note": "It's rough in HSE06, for a reason that its own record gives.", "r²SCAN": 13.5, "HSE06": 13.0}], "agreement": {"all methods": {"on_each_member's_sign": {"agree": 2, "disagree": 0}, "on_each_pair's_order": {"agree": 1, "disagree": 0}}, "HSE06 against r²SCAN": {"on_each_member's_sign": {"agree": 2, "disagree": 0}, "on_each_pair's_order": {"agree": 1, "disagree": 0}, "mean_difference": -0.35, "mean_absolute_difference_as_percent_of_the_mean_size": 2.6, "mean_absolute_difference_in_changes_between_members_as_percent_of_their_mean_size": 75.0}}}, {"quantity": "the fall in the conductivity, as a mean over directions, at 300 K with 1e20 defects per cm³, in per cent", "methods_and_checks": ["Each value is from VASP's force constants in that method, our T-matrix for one defect, and phono3py's Boltzmann equation, with our own sum over the three lowest branches. HSE06 and PBEsol take part of their force constants from r²SCAN, so the three aren't independent. Scattering by free carriers is left out, and for dopants that give them the measured added resistivity is typically four times r²SCAN's. For other impurities r²SCAN's is typically off by a factor of 1.6, either way. Both missed our pass mark of 1.5. Defects nearly always lower the conductivity, so the tally of signs says little here."], "members": [{"member": "a charge of 0", "r²SCAN": 67.6, "HSE06": 68.4, "PBEsol": 66.2}, {"member": "a charge of −1", "note": "It's rough in HSE06, for a reason that its own record gives.", "r²SCAN": 68.2, "HSE06": 68.6}], "agreement": {"margin": 1.0, "all methods": {"on_each_member's_sign": {"agree": 2, "disagree": 0}, "on_each_pair's_order": {"agree": 0, "disagree": 0, "too_close_to_tell": 1}}, "HSE06 against r²SCAN": {"on_each_member's_sign": {"agree": 2, "disagree": 0}, "on_each_pair's_order": {"agree": 0, "disagree": 0, "too_close_to_tell": 1}, "mean_difference": 0.6, "mean_absolute_difference_as_percent_of_the_mean_size": 0.9, "mean_absolute_difference_in_changes_between_members_as_percent_of_their_mean_size": null}}}, {"quantity": "the guest's mean stiffness against being moved alone, as a change in per cent from that of the atom that it replaces", "methods_and_checks": ["Each value is from VASP's force constants in that method, our T-matrix for one defect, and phono3py's Boltzmann equation, with our own sum over the three lowest branches. HSE06 and PBEsol take part of their force constants from r²SCAN, so the three aren't independent. Scattering by free carriers is left out, and for dopants that give them the measured added resistivity is typically four times r²SCAN's. For other impurities r²SCAN's is typically off by a factor of 1.6, either way. Both missed our pass mark of 1.5."], "members": [{"member": "a charge of 0", "r²SCAN": 19.0, "HSE06": 15.0, "PBEsol": 23.0}, {"member": "a charge of −1", "note": "It's rough in HSE06, for a reason that its own record gives.", "r²SCAN": 33.0, "HSE06": 34.0}], "agreement": {"margin": 2.0, "all methods": {"on_each_member's_sign": {"agree": 2, "disagree": 0}, "on_each_pair's_order": {"agree": 1, "disagree": 0}}, "HSE06 against r²SCAN": {"on_each_member's_sign": {"agree": 2, "disagree": 0}, "on_each_pair's_order": {"agree": 1, "disagree": 0}, "mean_difference": -1.5, "mean_absolute_difference_as_percent_of_the_mean_size": 9.6, "mean_absolute_difference_in_changes_between_members_as_percent_of_their_mean_size": 35.7}}}]}